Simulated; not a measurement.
{"formula": "LiInSi2O6", "space_group": "C2/c", "property": "Seebeck coefficient against doping and temperature", "of": {"carriers": "holes"}, "method": {"name": "Boltzmann equation at a constant relaxation time, on r²SCAN's bands with spin–orbit coupling", "program": "The DFT code and BoltzTraP2 26.3.1", "known_error": "In our only tests with gaps over 1 eV in r²SCAN, on three oxides and TiCoSb, whose gaps reach 2.2 eV, it fell short of all 14 measured coefficients, typically by a third."}, "notes": ["BoltzTraP2 interpolated the bands from 175 k-points that symmetry leaves distinct, and misses further points near the edges by about 2 meV.", "Each mass is that of one parabolic band with as many holes and the same conductivity or Seebeck coefficient.", "The values without an axis are for grains of all orientations side by side. In so low a symmetry the axes are the conductivity's principal ones, which are found anew at each doping and temperature.", "While one sign of carrier conducts, the coefficient depends on how the relaxation time changes with energy, and not on its length. The second set of values has scattering in proportion to the density of states, which in doped crystals missed measurements by more, nearly always falling short, and sometimes had the wrong sign.", "Doping only moves the Fermi level in the static crystal's bands, which is crude at 10²¹ per cm³. Phonon drag and polarons are left out, and whether the crystal can be so doped or so heated isn't calculated.", "The remaining notes are on the crystal's structure and ground state.", "The gap in r²SCAN is typically 20 to 30% too narrow, by our tests."], "caution": "Some of these results are doubtful; see the notes after them.", "values": {"net_doping_per_cm3": [1e+18, 1e+19, 1e+20, 1e+21], "seebeck_coefficient_microvolt_per_K": {"300 K": [732, 534, 336, 146], "600 K": [800, 601, 403, 207], "900 K": [844, 646, 448, 252]}, "seebeck_coefficient_with_scattering_by_density_of_states_microvolt_per_K": {"300 K": [686, 488, 292, 116], "600 K": [764, 565, 367, 173], "900 K": [806, 608, 410, 213]}, "seebeck_coefficient_by_axis_microvolt_per_K": {"best conducting": {"300 K": [740, 541, 343, 148], "600 K": [793, 595, 396, 197], "900 K": [829, 631, 432, 234]}, "second": {"300 K": [733, 535, 339, 162], "600 K": [813, 614, 416, 220], "900 K": [852, 654, 455, 258]}, "third": {"300 K": [710, 511, 311, 100], "600 K": [788, 590, 392, 207], "900 K": [870, 672, 474, 286]}}, "conductivity_over_relaxation_time_1e18_per_ohm_m_s": {"300 K": [0.0056, 0.056, 0.55, 5.0], "600 K": [0.004, 0.04, 0.4, 3.7], "900 K": [0.003, 0.03, 0.3, 2.8]}, "conductivity_over_relaxation_time_by_axis_1e18_per_ohm_m_s": {"best conducting": {"300 K": [0.008, 0.08, 0.8, 7.5], "600 K": [0.0058, 0.058, 0.57, 5.3], "900 K": [0.0041, 0.041, 0.41, 3.8]}, "second": {"300 K": [0.0057, 0.057, 0.57, 5.3], "600 K": [0.0045, 0.045, 0.45, 4.3], "900 K": [0.0035, 0.035, 0.35, 3.4]}, "third": {"300 K": [0.003, 0.03, 0.29, 2.1], "600 K": [0.0017, 0.017, 0.17, 1.4], "900 K": [0.0013, 0.013, 0.13, 1.2]}}, "fermi_level_below_the_valence_band_top_eV": {"300 K": [-0.16, -0.1, -0.04, 0.03], "600 K": [-0.38, -0.26, -0.14, -0.01], "900 K": [-0.62, -0.44, -0.26, -0.08]}, "conductivity_mass_in_electron_masses": {"300 K": [5.1, 5.1, 5.1, 5.7], "600 K": [7.1, 7.1, 7.1, 7.7], "900 K": [9.5, 9.5, 9.5, 10]}, "seebeck_mass_in_electron_masses": {"300 K": [6.3, 6.3, 6.3, 5.9], "600 K": [5.4, 5.4, 5.3, 5.1], "900 K": [5.0, 5.0, 5.0, 4.9]}, "highest_power_factor_over_relaxation_time_1e10_W_per_m_K2_s": {"300 K": 11, "600 K": 16, "900 K": 18}, "doping_at_that_power_factor_per_cm3": {"300 K": 7e+20, "600 K": 1e+21, "900 K": 1e+21}, "seebeck_coefficient_at_that_power_factor_microvolt_per_K": {"300 K": 174, "600 K": 207, "900 K": 252}, "gap_of_these_bands_eV": 4.58}, "structure": {"cell": {"a": 9.813, "b": 9.103, "c": 5.392, "beta": 110.57}, "sites": [["Li", "4e", 0, 0.242, 0.25], ["In", "4e", 0, 0.8918, 0.25], ["Si", "8f", 0.1979, 0.4151, 0.7192], ["O", "8f", 0.1229, 0.083, 0.1641], ["O", "8f", 0.1267, 0.2569, 0.6304], ["O", "8f", 0.1466, 0.4805, 0.9554]], "relaxed_in": "r²SCAN", "starting_structure": "a measured one from the Crystallography Open Database"}, "ground_state": {"method": "r²SCAN", "program": "dft", "energy_above_hull_meV_per_atom": 0, "magnetic_order": "none"}, "notes_on_the_results": {"notes": ["The holes are so heavy that they may hop rather than move in bands, which the calculation assumes.", "The bands have a gap of 4.58 eV, against a gap of 4.58 eV without spin–orbit coupling.", "Within 0.3 eV of their top, the valence bands have maxima at a point near k = (0, 0.53, 0) (2 valleys), at the zone-boundary point k = (1, 0, 0) (one valley, 0.11 eV lower), at the zone-boundary point k = (1, 0, 0) (one valley, 0.15 eV lower) and at the zone-boundary point k = (1, 0, 0) (one valley, 0.21 eV lower). Here k is in the reciprocal axes of the conventional cell. Valleys with a barrier of under 15 meV between them count as one.", "The highest power factor is sought among the dopings of 10¹⁷ to 10²¹ per cm³ that give the coefficient the carriers' own sign, and leave the Fermi level within 0.5 eV of the gap. At 600 and 900 K it is still rising at one of those limits."]}, "run_times": {"this_property": ["r²SCAN+SOC single point with band energies, 3 runs (20 atoms, 45 k-points): from 16 s (bands at 46 k-points) to 35 s (bands at 114 k-points) on 16 vCPUs (AMD EPYC), summing to 68 s.", "BoltzTraP2, band interpolation and Boltzmann transport (20 atoms, 14 bands, 175 irreducible k-points): 6 s on 4 vCPUs (AMD EPYC).", "BoltzTraP2, band interpolation and search for valleys (20 atoms, 14 bands, 175 irreducible k-points): 3 s on 4 vCPUs (AMD EPYC).", "Together these used 19 vCPU-minutes."]}}